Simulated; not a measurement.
{"material": "amorphous Y₀.₇Si₀.₃O₁.₆₅ on monolayer MoS₂", "family": "amorphous insulators on monolayer channels", "design": {"channel": "MoS2", "host": "Y", "guest": "Si", "share": 0.3, "nitrogen": 0}, "what": "one periodic stack of amorphous Y₀.₇Si₀.₃O₁.₆₅ and monolayer MoS₂, with two interfaces", "formula": "Mo12Y30H8O75S24Si13", "method": "A stack is periodic, with one perfect trigonal prismatic sheet of 12 formula units between the two faces of a film of the insulator. The film was melted and quenched alone by the learned potential PET-MAD, with every mass set to 25 u, and four hydrogens on each face, which extra anions balance (two H₂O in an oxide). Restraints kept it within 21 Å, the anions apart, and each hydrogen on an anion near its face. That potential, with D3's dispersion, laid the sheet on the film and set the stack's height. Then r²SCAN+rVV10 relaxed its atoms for up to about eight steps at Γ, and r²SCAN at one other k-point lined up the sheet and the film's middle by the potentials at their atoms. The insulator's edges are medians over 6 cells of the glass alone, which PET-MAD quenched and r²SCAN relaxed. They are from PBE0 with 1/ε∞ of exact exchange, in one snapshot of PET-MAD's zero-point and 300 K vibrations. The sheet is cut from the 2H crystal, as r²SCAN+rVV10 relaxes that. Its edges are the free sheet's in HSE06, each moved as spin–orbit coupling moves r²SCAN's. The code is our DFT code, but for the crystal, the spin–orbit shifts and the glass's ε∞, which are VASP's.", "check_against_measurements": {"summary": "This method failed its check, against 20 barriers for holes by photoemission on MoS₂ and WS₂ of one or more layers. A change of insulator was 1.31 eV off (root mean square), where 0.5 was allowed and predicting no change gives 1.28. The values were 1.0 eV off, and the worst, one each of TiO₂ and ZnO, 2.5 eV. Three changes of channel on silica were 0.95 eV off, against 0.57. Six conduction edges by internal photoemission were from 0.4 eV too low to 1.4 eV too high. These figures are from before hydrogen was tethered to the anions in the melt. The channel's gap, which the barrier for electrons subtracts, is unchecked, as are the density, the permittivity and the bonds.", "properties": {}}, "caveats": ["The barriers rest on the dipoles of the film's faces, which the potential and the assumed amount of hydrogen set, and the standard errors leave that out. The potential feels no long-range field, and nothing keeps a film unpolarised. So a stack's barriers are for the film's middle, between faces whose own can differ by 2 eV. An insulator that is grown on a sheet may meet it quite differently, and its screening of the sheet's gap isn't included.", "A stack has a gap if r²SCAN gives it over 0.3 eV at its one k-point. The others are averaged in, and the mean is unsound if they are the majority.", "By our own rule, a cell is partly crystallised if its cations' strongest Bragg peak is over half a perfect crystal's. Glassy ones have 0.15 to 0.4 of it, and some lie between.", "The hybrid's gaps of these glasses can miss those of real films by about 2 eV either way. Silica's is 9.9 eV against a measured 8.9 (Afanas'ev and Stesmans, 2000).", "The quick quench leaves defects in some films, such as molecules of water, or silicon with under four anions."], "this_stack": {"electron_barrier_ev": 2.909, "hole_barrier_ev": 1.554, "r2scan_gap_at_one_k_point_ev": 1.874}, "mean_of_all_stacks": {"electron_barrier_ev": 3.145, "hole_barrier_ev": 1.318, "percent_with_a_gap": 100.0}, "partly_crystallised": false, "strongest_bragg_peak_of_the_cations": 0.217, "closest_pair_across_without_hydrogen": {"atoms": "S–O", "angstrom": 2.91}, "hydrogens_on_no_anion": 0, "quench_ps": 15.0, "structure_from_learned_potential": {"lattice_angstrom": [[11.0, 0.0, 0.0], [-5.5, 9.526, 0.0], [0.0, 0.0, 25.793]], "sites_fractional": [["Mo", 0.1752, 0.6484, 0.0582], ["S", 0.8402, 0.3151, 0.9977], ["S", 0.8427, 0.3142, 0.1187], ["Mo", 0.3423, 0.9806, 0.0584], ["S", 0.0076, 0.6467, 0.9983], ["S", 0.0098, 0.6494, 0.1189], ["Mo", 0.177, 0.1485, 0.0576], ["S", 0.8414, 0.8133, 0.9978], ["S", 0.8433, 0.8173, 0.1184], ["Mo", 0.3422, 0.4822, 0.0584], ["S", 0.0101, 0.1489, 0.997], ["S", 0.009, 0.1498, 0.1163], ["Mo", 0.5072, 0.8139, 0.0581], ["S", 0.1767, 0.4829, 0.9976], ["S", 0.1745, 0.4816, 0.1181], ["Mo", 0.5089, 0.3143, 0.0598], ["S", 0.1766, 0.9811, 0.9976], ["S", 0.1765, 0.9811, 0.1177], ["Mo", 0.6751, 0.6483, 0.059], ["S", 0.3451, 0.3167, 0.9984], ["S", 0.341, 0.3153, 0.1191], ["Mo", 0.8425, 0.9817, 0.0573], ["S", 0.5088, 0.6477, 0.9982], ["S", 0.5079, 0.6492, 0.1188], ["Mo", 0.6751, 0.1487, 0.0587], ["S", 0.3413, 0.8145, 0.9978], ["S", 0.3418, 0.8147, 0.1186], ["Mo", 0.8429, 0.4814, 0.0594], ["S", 0.5083, 0.1479, 0.9991], ["S", 0.5087, 0.147, 0.1195], ["Mo", 0.0091, 0.8143, 0.058], ["S", 0.6764, 0.4801, 0.0006], ["S", 0.6761, 0.4824, 0.1199], ["Mo", 0.0087, 0.316, 0.0572], ["S", 0.6746, 0.9819, 0.9979], ["S", 0.6757, 0.9814, 0.1179], ["O", 0.618, 0.8443, 0.5112], ["Y", 0.536, 0.8337, 0.7854], ["O", 0.3542, 0.0265, 0.361], ["Y", 0.1359, 0.2742, 0.6497], ["O", 0.6051, 0.5217, 0.3441], ["Y", 0.6808, 0.3306, 0.8048], ["O", 0.8786, 0.4268, 0.8543], ["O", 0.3188, 0.3769, 0.4807], ["O", 0.5784, 0.2549, 0.5246], ["O", 0.9138, 0.4434, 0.5428], ["Y", 0.2197, 0.7778, 0.3567], ["O", 0.1507, 0.7519, 0.438], ["O", 0.4311, 0.2771, 0.4068], ["O", 0.022, 0.6255, 0.7822], ["O", 0.3559, 0.175, 0.2612], ["Y", 0.1642, 0.0436, 0.2983], ["Y", 0.6829, 0.1061, 0.888], ["Y", 0.1327, 0.9142, 0.62], ["Y", 0.8768, 0.9496, 0.5481], ["O", 0.1437, 0.8322, 0.7046], ["O", 0.7069, 0.9591, 0.4202], ["O", 0.0369, 0.3271, 0.5838], ["O", 0.7328, 0.9289, 0.7454], ["Si", 0.7187, 0.5411, 0.683], ["O", 0.8052, 0.7044, 0.703], ["O", 0.9312, 0.1882, 0.6909], ["Si", 0.474, 0.4566, 0.6121], ["Y", 0.9487, 0.7743, 0.7666], ["Y", 0.6461, 0.127, 0.4869], ["Y", 0.2058, 0.6561, 0.7326], ["Y", 0.6679, 0.4029, 0.4033], ["Y", 0.2751, 0.8666, 0.5042], ["O", 0.0172, 0.2794, 0.4154], ["O", 0.1404, 0.2091, 0.8061], ["Y", 0.5141, 0.3714, 0.2788], ["O", 0.9828, 0.1046, 0.3205], ["Si", 0.6175, 0.5798, 0.8368], ["O", 0.9138, 0.3528, 0.2854], ["O", 0.2663, 0.058, 0.7663], ["O", 0.3843, 0.6339, 0.7419], ["O", 0.2527, 0.2694, 0.7185], ["O", 0.0174, 0.0023, 0.7386], ["O", 0.848, 0.7815, 0.3996], ["O", 0.3712, 0.8837, 0.7526], ["O", 0.7997, 0.5137, 0.6353], ["Si", 0.3128, 0.1101, 0.4029], ["Y", 0.8769, 0.3721, 0.6824], ["Si", 0.8084, 0.4073, 0.301], ["Y", 0.5159, 0.1576, 0.6074], ["O", 0.6173, 0.5637, 0.4494], ["Y", 0.422, 0.4827, 0.3906], ["O", 0.1889, 0.5339, 0.5006], ["O", 0.4172, 0.2904, 0.6031], ["O", 0.2968, 0.0305, 0.5634], ["O", 0.5604, 0.5067, 0.6668], ["Si", 0.1709, 0.1353, 0.7579], ["O", 0.8804, 0.0961, 0.226], ["O", 0.3296, 0.4661, 0.6058], ["O", 0.7765, 0.6796, 0.8175], ["Si", 0.5641, 0.8467, 0.4479], ["O", 0.5315, 0.4288, 0.8063], ["O", 0.1626, 0.088, 0.3845], ["Y", 0.5845, 0.0672, 0.3515], ["Si", 0.8415, 0.0117, 0.283], ["Y", 0.0848, 0.3529, 0.333], ["O", 0.7181, 0.4264, 0.7239], ["O", 0.5337, 0.8877, 0.8711], ["O", 0.1507, 0.5548, 0.3686], ["Y", 0.0311, 0.5309, 0.4386], ["Si", 0.7866, 0.678, 0.4496], ["Y", 0.3316, 0.4496, 0.7875], ["O", 0.5289, 0.9955, 0.5612], ["O", 0.0765, 0.8175, 0.311], ["O", 0.6442, 0.2814, 0.3165], ["O", 0.0982, 0.5171, 0.6667], ["O", 0.3057, 0.052, 0.461], ["Si", 0.2986, 0.9632, 0.7248], ["O", 0.6862, 0.2213, 0.4147], ["O", 0.8794, 0.1139, 0.8661], ["Y", 0.4399, 0.5838, 0.5136], ["O", 0.3712, 0.0441, 0.6719], ["O", 0.905, 0.8072, 0.602], ["O", 0.5833, 0.2359, 0.8812], ["O", 0.7116, 0.0177, 0.3062], ["O", 0.471, 0.9234, 0.4538], ["O", 0.1094, 0.7351, 0.5677], ["Si", 0.5571, 0.8674, 0.5691], ["O", 0.512, 0.6423, 0.8309], ["O", 0.466, 0.685, 0.4337], ["O", 0.0961, 0.0674, 0.216], ["O", 0.0436, 0.0671, 0.6176], ["O", 0.4331, 0.8387, 0.3319], ["Y", 0.8856, 0.138, 0.778], ["Y", 0.1657, 0.571, 0.5829], ["O", 0.8452, 0.566, 0.4582], ["O", 0.0231, 0.073, 0.4876], ["Y", 0.8435, 0.6945, 0.3164], ["O", 0.4024, 0.729, 0.5712], ["O", 0.6861, 0.8991, 0.6073], ["Y", 0.8474, 0.6116, 0.558], ["O", 0.9029, 0.3525, 0.7652], ["O", 0.8291, 0.8606, 0.2778], ["Si", 0.9935, 0.4766, 0.8092], ["O", 0.1512, 0.4974, 0.8063], ["O", 0.7685, 0.5013, 0.2623], ["O", 0.6767, 0.1216, 0.8056], ["O", 0.6272, 0.5385, 0.8978], ["O", 0.3021, 0.3909, 0.3219], ["O", 0.8651, 0.505, 0.3549], ["O", 0.8313, 0.7664, 0.5027], ["O", 0.8423, 0.1704, 0.5249], ["Y", 0.8389, 0.9332, 0.6741], ["Y", 0.9415, 0.0304, 0.4073], ["Y", 0.3747, 0.2268, 0.5151], ["O", 0.7604, 0.2413, 0.6131], ["Y", 0.0929, 0.295, 0.4926], ["O", 0.58, 0.5452, 0.5647], ["Si", 0.8777, 0.2932, 0.5676], ["H", 0.0224, 0.0934, 0.2111], ["H", 0.1841, 0.1383, 0.2013], ["H", 0.8761, 0.1818, 0.2298], ["H", 0.4831, 0.8027, 0.3128], ["H", 0.9668, 0.1339, 0.8816], ["H", 0.5696, 0.3, 0.9025], ["H", 0.5111, 0.8062, 0.8918], ["H", 0.7212, 0.5893, 0.9111]]}, "structure_after_r2scan": {"lattice_angstrom": [[11.0, 0.0, 0.0], [-5.5, 9.526, 0.0], [0.0, 0.0, 25.793]], "sites_fractional": [["Mo", 0.1656, 0.6035, 0.0534], ["S", 0.8314, 0.2717, 0.9924], ["S", 0.8339, 0.2702, 0.1139], ["Mo", 0.332, 0.9355, 0.0535], ["S", 0.9986, 0.6036, 0.9931], ["S", 0.9996, 0.6041, 0.1144], ["Mo", 0.1661, 0.1035, 0.0528], ["S", 0.8321, 0.7694, 0.993], ["S", 0.8331, 0.7717, 0.1144], ["Mo", 0.3327, 0.4374, 0.053], ["S", 0.0001, 0.1031, 0.9919], ["S", 0.9987, 0.1052, 0.112], ["Mo", 0.4989, 0.7702, 0.0536], ["S", 0.1666, 0.4382, 0.9921], ["S", 0.1649, 0.4355, 0.1134], ["Mo", 0.4995, 0.2701, 0.0538], ["S", 0.1655, 0.9358, 0.9927], ["S", 0.1659, 0.937, 0.1136], ["Mo", 0.6659, 0.604, 0.054], ["S", 0.334, 0.2708, 0.9925], ["S", 0.3314, 0.2702, 0.1137], ["Mo", 0.8329, 0.9371, 0.0529], ["S", 0.5006, 0.6046, 0.9929], ["S", 0.4982, 0.6033, 0.1142], ["Mo", 0.6663, 0.1036, 0.0538], ["S", 0.3322, 0.7694, 0.9928], ["S", 0.3321, 0.7696, 0.1143], ["Mo", 0.8323, 0.4373, 0.054], ["S", 0.4985, 0.102, 0.9935], ["S", 0.499, 0.1028, 0.1143], ["Mo", 0.9989, 0.7702, 0.0536], ["S", 0.6661, 0.4372, 0.9943], ["S", 0.6656, 0.4367, 0.1148], ["Mo", 0.9992, 0.2705, 0.052], ["S", 0.666, 0.937, 0.9928], ["S", 0.667, 0.9371, 0.1141], ["O", 0.6288, 0.8692, 0.5132], ["Y", 0.5313, 0.8492, 0.7899], ["O", 0.3718, 0.0283, 0.3644], ["Y", 0.1307, 0.2765, 0.6525], ["O", 0.6134, 0.5425, 0.3407], ["Y", 0.6746, 0.3487, 0.8053], ["O", 0.8697, 0.4605, 0.8545], ["O", 0.3237, 0.3848, 0.4787], ["O", 0.5932, 0.2837, 0.5321], ["O", 0.918, 0.458, 0.5425], ["Y", 0.2311, 0.787, 0.3595], ["O", 0.1651, 0.7743, 0.442], ["O", 0.4364, 0.2905, 0.3834], ["O", 0.0194, 0.6474, 0.7811], ["O", 0.3266, 0.163, 0.2637], ["Y", 0.1318, 0.0217, 0.2975], ["Y", 0.6694, 0.1178, 0.8908], ["Y", 0.1286, 0.9132, 0.619], ["Y", 0.8746, 0.9487, 0.5489], ["O", 0.151, 0.8597, 0.7055], ["O", 0.7158, 0.9742, 0.419], ["O", 0.0398, 0.3408, 0.5876], ["O", 0.7273, 0.9521, 0.7498], ["Si", 0.723, 0.5677, 0.6827], ["O", 0.8182, 0.7354, 0.6975], ["O", 0.9288, 0.2054, 0.6947], ["Si", 0.4696, 0.4681, 0.6168], ["Y", 0.9479, 0.7966, 0.7657], ["Y", 0.6478, 0.1473, 0.4906], ["Y", 0.2058, 0.6761, 0.7356], ["Y", 0.6735, 0.4091, 0.3995], ["Y", 0.2907, 0.9004, 0.5057], ["O", 0.0233, 0.2764, 0.4173], ["O", 0.1447, 0.2309, 0.8138], ["Y", 0.4858, 0.3495, 0.2912], ["O", 0.9865, 0.1202, 0.3241], ["Si", 0.6181, 0.6008, 0.8377], ["O", 0.9155, 0.3528, 0.2857], ["O", 0.2656, 0.0788, 0.7698], ["O", 0.383, 0.6517, 0.7475], ["O", 0.2464, 0.289, 0.7242], ["O", 0.0134, 0.0264, 0.7462], ["O", 0.8473, 0.7859, 0.3973], ["O", 0.3659, 0.8995, 0.7601], ["O", 0.7884, 0.5219, 0.6346], ["Si", 0.3284, 0.1245, 0.3988], ["Y", 0.8781, 0.3951, 0.6839], ["Si", 0.8081, 0.4077, 0.2988], ["Y", 0.5232, 0.174, 0.6127], ["O", 0.6141, 0.5557, 0.4458], ["Y", 0.4337, 0.5086, 0.3875], ["O", 0.1995, 0.5405, 0.5043], ["O", 0.4201, 0.3028, 0.613], ["O", 0.2992, 0.0553, 0.566], ["O", 0.5655, 0.5398, 0.6682], ["Si", 0.1694, 0.156, 0.7644], ["O", 0.9034, 0.1172, 0.2269], ["O", 0.3223, 0.4704, 0.6109], ["O", 0.7684, 0.7073, 0.8126], ["Si", 0.5773, 0.8666, 0.4499], ["O", 0.5291, 0.4496, 0.8072], ["O", 0.1671, 0.0789, 0.3847], ["Y", 0.5984, 0.0689, 0.3542], ["Si", 0.8558, 0.0271, 0.2825], ["Y", 0.0878, 0.3643, 0.3369], ["O", 0.7269, 0.4621, 0.7267], ["O", 0.5236, 0.8996, 0.8749], ["O", 0.1552, 0.563, 0.3771], ["Y", 0.0448, 0.5553, 0.4475], ["Si", 0.781, 0.6818, 0.4464], ["Y", 0.326, 0.467, 0.7937], ["O", 0.5249, 0.0059, 0.564], ["O", 0.0774, 0.8078, 0.3135], ["O", 0.647, 0.2802, 0.3167], ["O", 0.0962, 0.5412, 0.6695], ["O", 0.349, 0.1037, 0.4605], ["Si", 0.3038, 0.9859, 0.7294], ["O", 0.6885, 0.2298, 0.4171], ["O", 0.872, 0.1354, 0.871], ["Y", 0.4364, 0.5944, 0.5118], ["O", 0.3973, 0.0706, 0.6804], ["O", 0.9186, 0.8008, 0.5887], ["O", 0.575, 0.251, 0.8818], ["O", 0.7117, 0.01, 0.3019], ["O", 0.4818, 0.9403, 0.4557], ["O", 0.1561, 0.7636, 0.5702], ["Si", 0.563, 0.8829, 0.5709], ["O", 0.5064, 0.6564, 0.8398], ["O", 0.4823, 0.7039, 0.436], ["O", 0.1049, 0.0559, 0.2083], ["O", 0.0281, 0.0632, 0.6237], ["O", 0.4442, 0.8363, 0.3362], ["Y", 0.882, 0.1591, 0.7825], ["Y", 0.1814, 0.587, 0.5871], ["O", 0.849, 0.5783, 0.458], ["O", 0.0251, 0.0768, 0.4909], ["Y", 0.8412, 0.6907, 0.3131], ["O", 0.4181, 0.7358, 0.5744], ["O", 0.6922, 0.9165, 0.6094], ["Y", 0.8081, 0.5935, 0.5529], ["O", 0.896, 0.3713, 0.768], ["O", 0.8729, 0.8891, 0.2774], ["Si", 0.9865, 0.5, 0.8104], ["O", 0.1424, 0.5158, 0.8098], ["O", 0.7714, 0.5018, 0.2599], ["O", 0.6727, 0.1406, 0.8091], ["O", 0.6536, 0.5635, 0.8964], ["O", 0.3039, 0.4077, 0.3222], ["O", 0.8644, 0.5085, 0.3523], ["O", 0.8025, 0.7646, 0.4996], ["O", 0.8463, 0.1869, 0.5261], ["Y", 0.8332, 0.9629, 0.6789], ["Y", 0.9509, 0.0358, 0.4093], ["Y", 0.3874, 0.2547, 0.5225], ["O", 0.7667, 0.2584, 0.6152], ["Y", 0.0958, 0.2995, 0.4936], ["O", 0.5651, 0.5396, 0.5643], ["Si", 0.8839, 0.3095, 0.5692], ["H", 0.0443, 0.0978, 0.2069], ["H", 0.2044, 0.13, 0.2096], ["H", 0.8961, 0.2012, 0.2324], ["H", 0.4988, 0.8178, 0.3117], ["H", 0.9606, 0.1559, 0.8856], ["H", 0.5459, 0.3048, 0.9024], ["H", 0.5069, 0.8144, 0.8919], ["H", 0.7419, 0.5636, 0.896]]}, "definitions": "The barrier for holes is the channel's valence edge less the insulator's, and that for electrons is the insulator's conduction edge less the channel's. By our own rule, the glass's valence edge passes over one filled level for every 20 anions, which in oxides usually puts it 0.2 to 0.7 eV under the highest, and with nitrogen can put it further. Its conduction edge passes over up to as many empty levels that are spread over fewer than ten atoms.", "run_times": ["r²SCAN and HSE06 on the channel in our DFT code, 2 runs (3 to 12 atoms): 8 to 30 s each on 16 vCPUs (AMD EPYC, Intel Xeon).", "melt, quench and vibrations of the glass with PET-MAD, 6 runs (106 atoms): 1,943 to 2,225 s each on 4 vCPUs (AMD EPYC).", "r²SCAN relaxation of the glass in our DFT code, 6 runs (106 atoms): 108 to 1,017 s each on 16 vCPUs (AMD EPYC, Intel Xeon).", "levels of the glass in our DFT code, once with HSE06 and twice with dielectric-dependent PBE0, 6 runs (106 atoms): 289 to 596 s each on 16 vCPUs (AMD EPYC, Intel Xeon).", "melt and quench of the film with PET-MAD, 16 runs (126 atoms): 1,366 to 2,150 s each on 4 vCPUs (AMD EPYC).", "relaxation of the sheet on the film with PET-MAD and D3, 16 runs (162 atoms): 492 to 650 s each on 4 vCPUs (AMD EPYC).", "r²SCAN+rVV10 relaxation of the stack in our DFT code, 16 runs (162 atoms): 65 to 199 s each on 16 vCPUs (AMD EPYC, Intel Xeon)."]}